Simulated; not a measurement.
{"formula": "Mg2VWO6", "space_group": "P1", "property": "infrared spectrum", "method": {"name": "r²SCAN+U (U = 1 eV on V and 3 eV on W), from the harmonic vibrations at Γ and the Born charges, with those charges from Berry phases, and with the electronic permittivity in HSE06", "program": "dft", "known_error": "In our tests of r²SCAN on 200 measured infrared and Raman lines of 41 crystals, half of the frequencies were within 1.6% and nine in ten within 7%, soft ones worst, but no intensity was compared with a measurement; none of those tests was on a magnet."}, "notes": ["In our tests HSE06's electronic permittivity was 5% below the measured one in MnO, and 7 to 25% below PBEsol+U's in four oxides.", "By symmetry, the optical modes are 27A, seen in both Raman and infrared spectra.", "Only a few kinds of bond are examined in naming a mode's motion, so it may also stretch others.", "The lines are at their harmonic, transverse frequencies. Stability away from Γ wasn't calculated. Intensities are areas, averaged over directions and for a mole of the formula as it's written. A relative one has the largest as 100. Only the main shares of the kinetic energy are given.", "The values leave out spin–orbit coupling.", "The remaining notes are on the crystal's structure and ground state.", "The gap in r²SCAN+U may be too narrow, but a U on Mo or W can also open a gap in a crystal that is really a metal.", "The magnetic orders were compared without spin–orbit coupling, which is strong on W, and can change which is lowest.", "r²SCAN+U can choose the wrong magnetic order, or give one to a crystal that really has none."], "caution": "Some of these results are doubtful; see the notes after them.", "values": {"infrared_active_lines": 27, "strongest_line_cm-1": 477, "its_intensity_km_per_mol": 1273, "total_intensity_km_per_mol": 11038, "highest_polar_longitudinal_frequency_cm-1": 811, "lines": [{"frequency_cm-1": 198, "symmetry": "A", "relative_intensity": 5, "raman_active": true, "kinetic_energy": "Mg 50%, W 27%"}, {"frequency_cm-1": 227, "symmetry": "A", "relative_intensity": 24, "raman_active": true, "kinetic_energy": "O 45%, W 28%, Mg 23%"}, {"frequency_cm-1": 236, "symmetry": "A", "relative_intensity": 23, "raman_active": true, "kinetic_energy": "W 35%, O 30%, Mg 24%"}, {"frequency_cm-1": 250, "symmetry": "A", "relative_intensity": 4, "raman_active": true, "kinetic_energy": "O 59%, V 18%"}, {"frequency_cm-1": 258, "symmetry": "A", "relative_intensity": 25, "raman_active": true, "kinetic_energy": "O 72%"}, {"frequency_cm-1": 270, "symmetry": "A", "relative_intensity": 61, "raman_active": true, "kinetic_energy": "O 69%"}, {"frequency_cm-1": 286, "symmetry": "A", "relative_intensity": 16, "raman_active": true, "kinetic_energy": "O 70%, V 19%"}, {"frequency_cm-1": 294, "symmetry": "A", "relative_intensity": 2, "raman_active": true, "kinetic_energy": "Mg 60%, O 19%, V 18%"}, {"frequency_cm-1": 298, "symmetry": "A", "relative_intensity": 80, "raman_active": true, "kinetic_energy": "O 75%"}, {"frequency_cm-1": 319, "symmetry": "A", "relative_intensity": 9, "raman_active": true, "kinetic_energy": "Mg 39%, V 31%, O 27%"}, {"frequency_cm-1": 324, "symmetry": "A", "relative_intensity": 6, "raman_active": true, "kinetic_energy": "Mg 52%, V 33%"}, {"frequency_cm-1": 363, "symmetry": "A", "relative_intensity": 27, "raman_active": true, "kinetic_energy": "Mg 50%, O 31%"}, {"frequency_cm-1": 365, "symmetry": "A", "relative_intensity": 1, "raman_active": true, "kinetic_energy": "Mg 41%, O 34%, V 17%"}, {"frequency_cm-1": 375, "symmetry": "A", "relative_intensity": 18, "raman_active": true, "kinetic_energy": "O 40%, Mg 34%, V 21%"}, {"frequency_cm-1": 397, "symmetry": "A", "relative_intensity": 39, "raman_active": true, "kinetic_energy": "O 54%, Mg 37%"}, {"frequency_cm-1": 415, "symmetry": "A", "relative_intensity": 42, "raman_active": true, "kinetic_energy": "O 63%, Mg 28%"}, {"frequency_cm-1": 433, "symmetry": "A", "relative_intensity": 36, "raman_active": true, "kinetic_energy": "O 77%, Mg 17%"}, {"frequency_cm-1": 451, "symmetry": "A", "relative_intensity": 78, "raman_active": true, "kinetic_energy": "O 85%"}, {"frequency_cm-1": 477, "symmetry": "A", "relative_intensity": 100, "raman_active": true, "kinetic_energy": "O 83%"}, {"frequency_cm-1": 483, "symmetry": "A", "relative_intensity": 20, "raman_active": true, "kinetic_energy": "O 90%"}, {"frequency_cm-1": 512, "symmetry": "A", "relative_intensity": 38, "raman_active": true, "kinetic_energy": "O 94%"}, {"frequency_cm-1": 554, "symmetry": "A", "relative_intensity": 82, "raman_active": true, "kinetic_energy": "O 97%", "motion": "stretches W–O"}, {"frequency_cm-1": 571, "symmetry": "A", "relative_intensity": 27, "raman_active": true, "kinetic_energy": "O 97%", "motion": "stretches W–O and V–O"}, {"frequency_cm-1": 580, "symmetry": "A", "relative_intensity": 50, "raman_active": true, "kinetic_energy": "O 97%", "motion": "stretches V–O and W–O"}, {"frequency_cm-1": 619, "symmetry": "A", "relative_intensity": 8, "raman_active": true, "kinetic_energy": "O 97%", "motion": "stretches W–O"}, {"frequency_cm-1": 627, "symmetry": "A", "relative_intensity": 43, "raman_active": true, "kinetic_energy": "O 96%", "motion": "stretches W–O"}, {"frequency_cm-1": 764, "symmetry": "A", "relative_intensity": 4, "raman_active": true, "kinetic_energy": "O 100%", "motion": "stretches W–O"}]}, "structure": {"cell": {"a": 5.094, "b": 5.126, "c": 5.463, "alpha": 62.51, "beta": 62.38, "gamma": 60.82}, "sites": [["Mg", "1a", 0, 0, 0], ["Mg", "1a", 0.4942, 0.5106, 0.5013], ["V", "1a", 0.7064, 0.7073, 0.8776], ["W", "1a", 0.205, 0.2076, 0.3819], ["O", "1a", 0.0894, 0.8222, 0.6691], ["O", "1a", 0.3187, 0.5929, 0.1675], ["O", "1a", 0.4147, 0.1024, 0.6558], ["O", "1a", 0.5873, 0.9261, 0.171], ["O", "1a", 0.816, 0.4286, 0.6691], ["O", "1a", 0.9432, 0.3134, 0.1715]], "relaxed_in": "r²SCAN+U (U = 1 eV on V and 3 eV on W)", "starting_structure": "a calculated one from the Materials Project"}, "ground_state": {"method": "r²SCAN+U", "program": "dft", "energy_above_hull_meV_per_atom": 63, "magnetic_order": "ferromagnetic"}, "notes_on_the_results": {"notes": ["The second strongest line, at 554 cm⁻¹, is 82% as strong as the strongest, so a small error could make them change places.", "The Born charges, as means over directions and each element's atoms, are 2.10 for Mg, 4.12 for V, 6.34 for W and −2.44 for O. A line's dipole needn't follow from the mean Born charges, since their principal values run from 2.94 to 4.94 for V and from −4.39 to −1.40 for O.", "The remaining notes are on the crystal's structure and ground state.", "The lowest calculated mixture of competing phases rests on the fitted energy of W, with which that metal's compounds are usually off by 0.1 eV for each of its atoms, and seldom by over 0.3. Alloys and other metal-rich compounds of W are left out in r²SCAN+U, and one of them might lower the mixture."]}, "run_times": {"this_property": ["r²SCAN+U finite-difference Γ-point phonons with their ground state (10 atoms, 6×6×6 k-mesh, spin-polarised): 11 min on 16 vCPUs (Intel Xeon).", "r²SCAN+U single point with Berry-phase polarisation, 61 runs (10 atoms, 448 k-points, spin-polarised): 16 s to 2.0 min each on 16 vCPUs, summing to 40 min.", "HSE06 single point (10 atoms, 100 k-points, spin-polarised): 7.4 min on 16 vCPUs (Intel Xeon).", "HSE06 DFPT permittivity and Born charges with their ground state (10 atoms, 100 k-points, further k-points of its own for the field's response, spin-polarised): 7.1 min on 32 vCPUs (Intel Xeon).", "Together these used 19 vCPU-hours."]}}